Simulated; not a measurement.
{"formula": "KVO2(SO4)", "space_group": "P2_12_12_1", "property": "phonon spectrum", "method": {"name": "harmonic phonons by finite displacements in r²SCAN", "program": "The DFT code for the forces and phonopy 4.13 for the dynamical matrices, with our own scripts for the force constants, their interpolation and the sums", "known_error": "In our tests of r²SCAN on insulators without moments, the highest optical frequency at Γ, without any longitudinal shift, was typically 1.3% from the measured one (91 crystals) and the entropy at 298 K 1.2% (62), with nine in ten within about 6 and 4%, but one soft polar mode was 30% too low. Those tests had phonopy's usual interpolation, and not this one, which hasn't been tested against measurement. It's least sure for the softest sound waves, which it can make too stiff or too soft, and so for the displacements, above all in layers, chains or molecules."}, "notes": ["The force constants are from frozen waves at 8 distinct wavevectors, on a superlattice that is at least 10 Å across. One further wave was calculated apart, and the interpolation doesn't use it.", "The LO–TO splitting is from Born charges and ε∞ found by perturbation theory with r²SCAN.", "The optical frequencies at Γ are without the shift of the longitudinal modes.", "The sums over the modes are given whether or not the crystal survives to each temperature, and leave out anharmonicity and thermal expansion.", "An instability between the calculated wavevectors could be missed, as could a weak one to a uniform strain.", "The Debye temperature is that of a Debye spectrum with the same mean frequency, and can lie far from the usual one, which rests on the sound waves.", "Wavevectors q are in the reciprocal axes of the conventional cell.", "The remaining notes are on the crystal's structure and ground state.", "In our tests on thirteen oxides of pentavalent V, the gap in r²SCAN was from 13% narrower than the measured one to 30% wider, and more often wider."], "structure": {"cell": {"a": 5.437, "b": 8.322, "c": 11.09}, "sites": [["K", "4a", 0.0286, 0.1911, 0.1388], ["V", "4a", 0.034, 0.6545, 0.9382], ["S", "4a", 0.0343, 0.0509, 0.7892], ["O", "4a", 0.0103, 0.9897, 0.4935], ["O", "4a", 0.0124, 0.1484, 0.8964], ["O", "4a", 0.1138, 0.8869, 0.8105], ["O", "4a", 0.1639, 0.2895, 0.49], ["O", "4a", 0.2, 0.5576, 0.7852], ["O", "4a", 0.2111, 0.1268, 0.6984]], "relaxed_in": "r²SCAN", "starting_structure": "a calculated one from the Materials Project"}, "values": {"has_imaginary_modes": false, "highest_frequency_cm-1": 1296, "optical_frequencies_at_gamma_cm-1": [38, 59, 61, 70, 74, 77, 88, 94, 95, 96, 100, 102, 106, 106, 108, 108, 109, 117, 118, 120, 121, 122, 129, 136, 136, 137, 142, 158, 161, 164, 171, 176, 178, 189, 192, 211, 216, 224, 236, 250, 259, 263, 264, 270, 274, 275, 279, 283, 307, 310, 311, 354, 368, 373, 380, 395, 405, 407, 415, 425, 429, 443, 465, 513, 516, 518, 522, 535, 536, 574, 578, 581, 582, 591, 591, 612, 613, 614, 615, 638, 640, 650, 677, 888, 895, 935, 940, 941, 947, 957, 962, 964, 964, 1025, 1028, 1030, 1038, 1152, 1158, 1182, 1222, 1259, 1265, 1273, 1295], "highest_longitudinal_frequency_at_gamma_cm-1": 1296, "frequencies_at_zone_boundary_cm-1": {"q = (0, 0, 1/2)": [32, 32, 37, 37, 62, 62, 69, 69, 80, 80, 89, 89, 99, 99, 100, 100, 107, 107, 112, 112, 114, 114, 121, 121, 128, 128, 136, 136, 148, 148, 160, 160, 166, 166, 175, 175, 192, 192, 202, 202, 231, 231, 261, 261, 267, 267, 269, 269, 280, 280, 299, 299, 312, 312, 358, 358, 377, 377, 405, 405, 418, 418, 427, 427, 457, 457, 517, 517, 522, 522, 535, 535, 576, 576, 582, 582, 592, 592, 613, 613, 614, 614, 644, 644, 676, 676, 901, 901, 939, 939, 947, 947, 960, 960, 964, 964, 1029, 1029, 1038, 1038, 1155, 1155, 1221, 1221, 1262, 1262, 1290, 1290], "q = (0, 1/2, 1/2)": [34, 34, 46, 46, 54, 54, 76, 76, 86, 86, 86, 86, 88, 88, 100, 100, 101, 101, 109, 109, 114, 114, 120, 120, 131, 131, 140, 140, 148, 148, 163, 163, 171, 171, 177, 177, 202, 202, 213, 213, 222, 222, 260, 260, 266, 266, 270, 270, 279, 279, 296, 296, 308, 308, 357, 357, 376, 376, 408, 408, 417, 417, 417, 417, 456, 456, 513, 513, 526, 526, 529, 529, 576, 576, 589, 589, 590, 590, 613, 613, 615, 615, 641, 641, 666, 666, 898, 898, 942, 942, 943, 943, 959, 959, 966, 966, 1027, 1027, 1041, 1041, 1173, 1173, 1194, 1194, 1276, 1276, 1289, 1289], "q = (0, 1/2, 0)": [35, 35, 49, 49, 68, 68, 70, 70, 77, 77, 83, 83, 89, 89, 97, 97, 106, 106, 109, 109, 119, 119, 125, 125, 128, 128, 132, 132, 147, 147, 161, 161, 173, 173, 179, 179, 198, 198, 208, 208, 230, 230, 260, 260, 265, 265, 272, 272, 280, 280, 296, 296, 311, 311, 360, 360, 376, 376, 404, 404, 415, 415, 417, 417, 456, 456, 513, 513, 523, 523, 531, 531, 576, 576, 589, 589, 590, 590, 613, 613, 615, 615, 644, 644, 665, 665, 906, 906, 938, 938, 944, 944, 959, 959, 966, 966, 1027, 1027, 1042, 1042, 1171, 1171, 1194, 1194, 1274, 1274, 1293, 1293], "q = (1/2, 0, 1/2)": [42, 42, 63, 63, 78, 78, 78, 78, 85, 85, 90, 90, 92, 92, 99, 99, 108, 108, 116, 116, 120, 120, 128, 128, 128, 128, 144, 144, 149, 149, 164, 164, 179, 179, 182, 182, 206, 206, 211, 211, 244, 244, 256, 256, 262, 262, 273, 273, 280, 280, 292, 292, 311, 311, 317, 317, 382, 382, 396, 396, 405, 405, 431, 431, 488, 488, 500, 500, 523, 523, 534, 534, 581, 581, 589, 589, 615, 615, 619, 619, 638, 638, 640, 640, 824, 824, 853, 853, 941, 941, 944, 944, 968, 968, 988, 988, 1026, 1026, 1033, 1033, 1154, 1154, 1189, 1189, 1260, 1260, 1278, 1278], "q = (1/2, 1/2, 0)": [50, 50, 65, 65, 75, 75, 78, 78, 88, 88, 90, 90, 95, 95, 96, 96, 106, 106, 108, 108, 109, 109, 124, 124, 136, 136, 138, 138, 163, 163, 164, 164, 178, 178, 183, 183, 205, 205, 206, 206, 252, 252, 255, 255, 270, 270, 270, 270, 284, 284, 284, 284, 312, 312, 313, 313, 385, 385, 390, 390, 417, 417, 419, 419, 487, 487, 498, 498, 528, 528, 529, 529, 587, 587, 587, 587, 615, 615, 618, 618, 639, 639, 639, 639, 833, 833, 835, 835, 942, 942, 943, 943, 975, 975, 978, 978, 1030, 1030, 1034, 1034, 1172, 1172, 1174, 1174, 1270, 1270, 1273, 1273], "q = (1/2, 1/2, 1/2)": [55, 55, 55, 55, 75, 75, 75, 75, 88, 88, 88, 88, 97, 97, 97, 97, 108, 108, 108, 108, 120, 120, 120, 120, 136, 136, 136, 136, 163, 163, 163, 163, 182, 182, 182, 182, 205, 205, 205, 205, 252, 252, 252, 252, 270, 270, 270, 270, 284, 284, 284, 284, 313, 313, 313, 313, 388, 388, 388, 388, 418, 418, 418, 418, 493, 493, 493, 493, 528, 528, 528, 528, 587, 587, 587, 587, 617, 617, 617, 617, 639, 639, 639, 639, 834, 834, 834, 834, 942, 942, 942, 942, 977, 977, 977, 977, 1031, 1031, 1031, 1031, 1173, 1173, 1173, 1173, 1272, 1272, 1272, 1272], "q = (1/2, 0, 0)": [57, 57, 64, 64, 76, 76, 84, 84, 86, 86, 91, 91, 94, 94, 97, 97, 100, 100, 111, 111, 116, 116, 127, 127, 128, 128, 146, 146, 155, 155, 161, 161, 177, 177, 183, 183, 204, 204, 211, 211, 238, 238, 256, 256, 267, 267, 273, 273, 283, 283, 292, 292, 310, 310, 317, 317, 378, 378, 400, 400, 405, 405, 430, 430, 485, 485, 502, 502, 526, 526, 532, 532, 582, 582, 589, 589, 615, 615, 618, 618, 638, 638, 640, 640, 825, 825, 850, 850, 940, 940, 946, 946, 968, 968, 992, 992, 1027, 1027, 1032, 1032, 1154, 1154, 1189, 1189, 1260, 1260, 1278, 1278]}, "dispersion_cm-1": {"(ζ, 0, 0)": {"ζ = 0": [0, 0, 0, 38, 59, 61, 70, 75, 77, 88, 94, 95, 95, 100, 102, 106, 106, 108, "…", 1224, 1259, 1265, 1273, 1296], "ζ = 1/4*": [33, 37, 57, 62, 68, 71, 73, 78, 80, 86, 92, 93, 96, 96, 97, 101, "…", 1210, 1258, 1263, 1274, 1289], "ζ = 1/2": [57, 57, 64, 64, 76, 76, 84, 84, 86, 86, 91, 91, 94, 94, 97, 97, 100, 100, 111, 111, 116, 116, 127, 127, 128, 128, 146, 146, 155, 155, "…", 1032, 1032, 1154, 1154, 1189, 1189, 1260, 1260, 1278, 1278]}, "(0, ζ, 0)": {"ζ = 0": [0, 0, 0, 38, 61, 66, 70, 74, 77, 88, 94, 95, 95, 100, 103, 106, 108, "…", 1222, 1265, 1273, 1291, 1295], "ζ = 1/4*": [21, 26, 35, 38, 63, 66, 68, 74, 81, 82, 85, 94, 95, 96, 99, "…", 1213, 1268, 1274, 1291, 1295], "ζ = 1/2": [35, 35, 49, 49, 68, 68, 70, 70, 77, 77, 83, 83, 89, 89, 97, 97, 106, 106, 109, 109, 119, 119, 125, 125, 128, 128, 132, 132, 147, 147, "…", 1042, 1042, 1171, 1171, 1194, 1194, 1274, 1274, 1293, 1293]}, "(0, 0, ζ)": {"ζ = 0": [0, 0, 0, 38, 59, 61, 70, 74, 78, 88, 94, 95, 95, 100, 102, 106, 107, "…", 1222, 1259, 1265, 1284, 1295], "ζ = 1/4*": [18, 20, 30, 40, 55, 61, 69, 72, 79, 87, 91, 92, 97, 97, 101, "…", 1222, 1260, 1264, 1285, 1294], "ζ = 1/2": [32, 32, 37, 37, 61, 61, 69, 69, 80, 80, 89, 89, 99, 99, 100, 100, 107, 107, 112, 112, 114, 114, 121, 121, 128, 128, 136, 136, 148, 148, "…", 1038, 1038, 1155, 1155, 1221, 1221, 1262, 1262, 1290, 1290]}}, "density_of_states": {"bin_width_cm-1": 100, "percent_of_modes": [14, 20, 13, 7, 7, 9, 8, 1, 2, 8, 4, 3, 4]}, "mean_frequency_cm-1": 452, "mean_frequency_by_element_cm-1": {"K": 106, "V": 374, "S": 668, "O": 486}, "debye_temperature_of_the_mean_frequency_K": 867, "widest_gap_cm-1": 96, "branch_groups": [{"branches": 36, "range_cm-1": [0, 183], "kinetic_energy_percent": {"O": 48, "K": 33}}, {"branches": 28, "range_cm-1": [189, 431], "kinetic_energy_percent": {"O": 81, "V": 14}}, {"branches": 8, "range_cm-1": [443, 540], "kinetic_energy_percent": {"O": 62, "V": 35}}, {"branches": 16, "range_cm-1": [574, 921], "kinetic_energy_percent": {"O": 82, "S": 14}}, {"branches": 8, "range_cm-1": [935, 1005], "kinetic_energy_percent": {"O": 75, "S": 23}}, {"branches": 4, "range_cm-1": [1025, 1056], "kinetic_energy_percent": {"O": 76, "V": 22}}, {"branches": 4, "range_cm-1": [1152, 1224], "kinetic_energy_percent": {"O": 63, "S": 37}}, {"branches": 4, "range_cm-1": [1258, 1296], "kinetic_energy_percent": {"O": 56, "S": 44}}], "zero_point_energy_meV_per_atom": 84.0, "vibrational_free_energy_meV_per_atom": {"50 K": 84, "100 K": 81, "200 K": 70, "298 K": 53, "600 K": -34, "1000 K": -202}, "vibrational_entropy_J_per_K_mol_atoms": {"50 K": 2.2, "100 K": 6.6, "200 K": 14.3, "298 K": 20.4, "600 K": 34.1, "1000 K": 45.8}, "isochoric_heat_capacity_J_per_K_mol_atoms": {"50 K": 4.2, "100 K": 8.5, "200 K": 13.8, "298 K": 17.1, "600 K": 21.8, "1000 K": 23.6}, "isochoric_specific_heat_at_298_K_J_per_g_K": 0.704, "mean_on_site_force_constant_N_per_m": {"K": 29, "V": 651, "S": 1221, "O": 335}, "rms_displacement_along_one_axis_at_298_K_Å": {"K": 0.153, "V": 0.105, "S": 0.109, "O": 0.135}, "rms_displacement_along_one_axis_at_0_K_Å": {"K": 0.067, "V": 0.043, "S": 0.047, "O": 0.066}, "rms_displacement_by_axis_at_298_K_Å": {"K": {"a": 0.156, "b": 0.16, "c": 0.143}, "V": {"a": 0.105, "b": 0.11, "c": 0.101}, "S": {"a": 0.117, "b": 0.107, "c": 0.103}, "O": {"a": 0.14, "b": 0.133, "c": 0.133}}}, "ground_state": {"method": "r²SCAN", "program": "dft", "energy_above_hull_meV_per_atom": 0, "magnetic_order": "none"}, "notes_on_the_results": {"notes": ["For the interpolation, each force constant, apart from the dipoles' part, which is summed by Ewald's method, is shared among its pair's periodic images, with weights that fall as the seventh power of their distance, and the shares are then adjusted to meet Born and Huang's conditions of rotational invariance and zero stress. That leaves the modes at the superlattice's own wavevectors as they were calculated.", "Calculated apart, the lowest mode is 23 cm⁻¹ at q = (1/6, 0, 0), where the interpolation gives 22.", "The zone's boundary is listed only where a wave doubles the cell. The softest mode there has 51% of its kinetic energy on O, 29% on V and 10% on K, and moves the atoms mostly along a. O moves furthest.", "The dispersion's lines are in the reciprocal axes of the conventional cell, and run from Γ up to the wave that doubles the primitive cell. A point with * is interpolated, which is least sure for the lowest branches, and can make a real mode imaginary, or an imaginary one real. At ζ = 0 the longitudinal modes have their shift for that direction. Only the lowest and the highest modes are listed, and … stands for the rest."]}, "run_times": {"this_property": ["r²SCAN single point, 275 runs: from 25 s (36 atoms, 64 k-points) to 7.3 min (216 atoms, 12 k-points) on 16 vCPUs (Intel Xeon), summing to 6.6 h.", "r²SCAN DFPT permittivity and Born charges with their ground state (36 atoms, 36 k-points, further k-points of its own for the field's response): 1.8 min on 16 vCPUs (Intel Xeon).", "phonopy, phonon spectrum and thermal properties from given force constants (36 atoms): 11 s on 4 vCPUs (AMD EPYC).", "phonopy, phonon spectrum and thermal properties from given force constants (36 atoms): 84 s on 1 vCPU (Intel Xeon).", "phonopy, phonon density of states from given force constants (36 atoms): 16 s on 1 vCPU (Intel Xeon).", "phonopy, phonon dispersion from given force constants (36 atoms): 2 s on 1 vCPU (Intel Xeon).", "Together these used 106 vCPU-hours."]}}